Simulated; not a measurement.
{"formula": "In2Te2Se", "space_group": "Cc", "property": "effective masses", "method": {"name": "r²SCAN+rVV10 without spin–orbit coupling or phonons, as the bare bands' conductivity masses, averaged over each edge's carriers at 300 K", "program": "The DFT code and BoltzTraP2 26.3.1", "known_error": "In our tests against HSE06 with spin–orbit coupling, r²SCAN's mean masses were 8% off for the electrons of 12 semiconductors and 13% off for the holes of nine, which were mostly too light."}, "notes": ["A carrier's mass is the harmonic mean over directions.", "The distance to the next band is the least at one k-point, among the states within 0.1 eV of the edge.", "Spin–orbit coupling on its heavy atoms can change the masses markedly.", "The remaining notes are on the crystal's structure and ground state.", "The gap in r²SCAN+rVV10 is typically 20 to 30% too narrow, by our tests.", "With spin–orbit coupling a gap in r²SCAN+rVV10 is usually too narrow, so it needn't be nearer the real one than the gap without."], "structure": {"cell": {"a": 7.445, "b": 12.829, "c": 7.536, "beta": 109.44}, "sites": [["In", "4a", 0, 0.0895, 0], ["In", "4a", 0.046, 0.2575, 0.5094], ["Te", "4a", 0.1494, 0.2773, 0.9034], ["Te", "4a", 0.1939, 0.076, 0.3937], ["Se", "4a", 0.1397, 0.4185, 0.3629]], "relaxed_in": "r²SCAN+rVV10", "starting_structure": "a calculated one, made by putting other elements into a structure from the Materials Project or the Crystallography Open Database and relaxing it with the learned potential PET-OMat"}, "values": {"electron_mass_mₑ": 0.16, "electron_masses_by_direction_mₑ": {"normal to the bc plane": 0.15, "along b": 0.16, "along c": 0.17}, "electron_density_of_states_mass_mₑ": 0.15, "effective_density_of_conduction_states_at_300_K_per_cm3": 1.5e+18, "conduction_bottom_at": "Γ", "distance_to_the_next_conduction_band_eV": 0.13, "hole_mass_mₑ": 0.67, "hole_masses_by_direction_mₑ": {"along b": 0.39, "at 19° from c": 0.69, "at 19° from the normal to the bc plane": 2.1}, "hole_density_of_states_mass_mₑ": 1.2, "effective_density_of_valence_states_at_300_K_per_cm3": 3.1e+19, "valence_top_at": "Γ", "distance_to_the_next_valence_band_eV": 0.01}, "ground_state": {"method": "r²SCAN+rVV10", "program": "dft", "energy_above_hull_meV_per_atom": 11, "magnetic_order": "none"}, "run_times": {"this_property": ["r²SCAN+rVV10 single point with band energies, 6 runs (10 atoms, 3×3×3 k-mesh): from 15 s (bands at 111 k-points) to 36 s (bands at 320 k-points) on 16 vCPUs (AMD EPYC), summing to 2.4 min.", "BoltzTraP2, band interpolation and Boltzmann transport (10 atoms, 5 bands, 676 irreducible k-points): 39 s on 4 vCPUs (AMD EPYC).", "Together these used 40 vCPU-minutes."]}}